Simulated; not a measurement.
{"property": "XPS core-level shifts at a defect", "host": "α-quartz SiO₂", "formula": "SiO2", "space_group": "P3_221", "defect": "Hf on a site of Si", "symbol": "Hf_Si(0)", "charge": 0, "series": ["Core-level shifts of the host's atoms around a guest on a site of Si in α-quartz SiO₂"], "method": "Every value is calculated by DFT, and not measured, in the plane-wave PAW program VASP 6.6.1. The cell has 144 sites, on a lattice from r²SCAN in our DFT code, with one mean-value k-point, a cutoff of 410 eV and the PAW files Hf_sv_GW, O and Si_GW. The start is the lowest state of this charge in an earlier search of many sites, shapes and spins, in r²SCAN and HSE06. Its relaxation is in the meta-GGA r²SCAN, as a closed shell. That state's bonds, charges and core levels are used to choose at most three atoms, within 5.5 Å of the defect. On that structure, r²SCAN, the screened hybrid HSE06 and the GGA PBEsol give each one's binding energy as the difference of two total energies (ΔSCF), without and with a whole core hole. Its electron leaves the cell, the valence electrons relax, and the atoms and the other core electrons are held. The hole has no spin, and there is no spin–orbit coupling. Such an energy holds a constant of the PAW file, so only its shift is given, from a reference in the same supercell. Our own code aligns each cell with the perfect one by its far atoms' core levels, and takes out the potential of a charged defect's images, as Kumagai and Oba's point charges (Phys. Rev. B 89, 195205) in the crystal's calculated static permittivity. Bader charges are from critic2, with the smooth valence density summed in the whole density's basins, so they can differ from all-electron ones. The warm-ups start from neutral atoms' density, which in a charged cell draws a harmless warning from VASP's mixer (BRMIX).", "definitions": "A positive shift is to a higher binding energy. It's that between two peaks of one sample, with one Fermi level, in the limit of few defects. A defect that moves the Fermi level also moves all the peaks together, which isn't counted. A charged defect's own potential is counted, with no screening by free carriers or by a nearby defect of the other sign. The initial-state part is from the Kohn–Sham core level in the ground state, and the screening part is the rest, which is negative where the electrons screen the hole better than at the reference. The final state is the one that an SCF with a closed shell reached, and there are no satellites, widths or intensities. Few atoms lie beside a dilute defect, so a shift doesn't show that its peak could be seen. A small v is a vacancy.", "lab_check": "This method missed its lab check, whose mark was a mean miss of 25%. On 36 shifts of a host's atom with one or two known bonds changed, r²SCAN's mean miss was 0.63 eV, or 56% of the measured shifts' mean size (59% in HSE06 and 52% in PBEsol). Of the 34 that were measured at 0.3 eV or more, it gave 33 the right sign and 1 almost no shift, but it gave the smaller shift of Si–H in silicon the wrong sign. All are lines of O, C, Si, Ge or As, so no metal's line was checked, and none was measured at a lone defect in a bulk crystal. They are of the same bond at a surface, at an interface or in a film, where its strain, screening and charge differ. Our shift was too large in 13 of the 14 where our defect was charged (mostly O–H), and too small in 15 of the 22 where it was neutral. On 6 shifts between two forms of a guest, mostly in heavily doped or implanted samples, r²SCAN's mean miss was 2.55 eV (89%), with every sign right. Most of that miss is from two shifts in SiO₂ between forms of opposite charge, which it made about 2.5 times too large.", "known_error": "In our tests in r²SCAN, a cell about twice as large moved 35 shifts at 16 charged defects by a mean 0.02 eV (1.5% of their mean size) and at most 0.08, and 12 shifts at 6 neutral ones by a mean 0.04 eV (6%) and at most 0.15, at a deep defect in silicon. A cutoff of 600 eV with harder PAW files for the light elements moved 20 shifts by a mean 0.01 eV (0.7%). Like atoms' core levels in the perfect cells differ by up to 0.04 eV, and mostly by under 0.01, so a shift of under 0.1 eV means little. Searching 61 defects again, with three times the random moves, found a lower state at 7 of their 183 stable charges (4%).", "notes": ["Hf's own line isn't given, as this defect is the reference for Hf's other forms in this crystal.", "In our tests on a few gas molecules, the frozen core of this PAW file for Si made Si 2p shifts about 10% larger than all-electron ΔSCF's in PySCF with bonds to F or Cl, and about 20% with bonds to O.", "In the lab check, r²SCAN gave this defect's O with 1 Si at 1.61 Å and 1 Hf at 1.92 Å a 1s shift of -0.94 eV from the host's mean line."], "lines": [{"line": "O 1s", "atom": "O3", "which": "the O whose bonds the defect changes most, or one of several such, which is on or near a site of its own, 1.9 Å from the nearest part of the defect", "neighbours_in_r²SCAN": "1 Si at 1.61 Å and 1 Hf at 1.92 Å", "Bader_charge_in_r²SCAN_e": -1.44, "against": "the line of O in the perfect crystal", "shift_eV": {"r²SCAN": -0.95, "HSE06": -0.93, "PBEsol": -0.91}, "agreement_between_methods": "The three methods agree on the sign. They span 0.04 eV, or 4% of their mean size.", "parts_in_r²SCAN_eV": {"initial_state": -0.38, "screening": -0.57}, "alignment_and_images_included_in_r²SCAN_eV": 0.06, "reference_sites_in_r²SCAN": [{"neighbours": "2 Si at 1.61 to 1.62 Å", "Bader_charge_e": -1.62}]}, {"line": "Si 2p", "atom": "Si9", "which": "of the Si at and around the defect, the one with the largest initial-state shift, which is on or near a site of its own, 3.3 Å from the nearest part of the defect", "neighbours_in_r²SCAN": "4 O at 1.60 to 1.62 Å", "Bader_charge_in_r²SCAN_e": 3.22, "against": "the line of Si in the perfect crystal", "shift_eV": {"r²SCAN": -0.35, "HSE06": -0.35, "PBEsol": -0.33}, "agreement_between_methods": "The three methods agree on the sign. They span 0.02 eV, or 6% of their mean size.", "parts_in_r²SCAN_eV": {"initial_state": -0.26, "screening": -0.09}, "alignment_and_images_included_in_r²SCAN_eV": 0.06, "reference_sites_in_r²SCAN": [{"neighbours": "4 O at 1.61 to 1.62 Å", "Bader_charge_e": 3.23}]}, {"line": "O 1s", "atom": "O10", "which": "of the O at and around the defect, the one with the largest positive initial-state shift, which is on or near a site of its own, 3.4 Å from the nearest part of the defect", "neighbours_in_r²SCAN": "2 Si at 1.62 to 1.63 Å", "Bader_charge_in_r²SCAN_e": -1.62, "against": "the line of O in the perfect crystal", "shift_eV": {"r²SCAN": 0.09, "HSE06": 0.1, "PBEsol": 0.08}, "agreement_between_methods": "The three methods agree that it's within 0.1 eV of zero. They span 0.02 eV.", "parts_in_r²SCAN_eV": {"initial_state": 0.17, "screening": -0.08}, "alignment_and_images_included_in_r²SCAN_eV": 0.06, "reference_sites_in_r²SCAN": [{"neighbours": "2 Si at 1.61 to 1.62 Å", "Bader_charge_e": -1.62}]}], "structure_in_r²SCAN": {"shape": "One Hf lies on a 4-fold site of Si, with 4 O at 1.92 to 1.93 Å.", "largest_force_eV_per_Å": 0.03, "triplet_above_the_closed_shell_at_this_structure_and_k_point_eV": 6.89, "nearest_and_most_shifted_atoms": {"columns": "atom, x, y and z (Å from the defect's middle), Bader charge (e), and initial-state shift (eV; O 1s and Si 2p) from its own site in the perfect crystal, or for one of the defect's own atoms from its reference", "rows": ["Hf1 0.000 0.000 0.000 +2.58 –", "O2 -1.072 1.413 0.738 -1.44 -0.36", "O3 -1.121 -1.393 -0.709 -1.44 -0.38", "O4 1.165 -0.655 1.389 -1.44 -0.36", "O5 1.160 0.639 -1.401 -1.44 -0.37", "Si6 -0.917 -2.465 -1.891 +3.22 -0.21", "Si7 -0.896 2.491 1.917 +3.22 -0.23", "Si8 1.692 2.065 -1.905 +3.22 -0.26", "Si9 1.701 -2.077 1.900 +3.22 -0.26", "O10 -1.735 1.796 -2.361 -1.62 +0.17", "O11 -1.746 -1.838 2.405 -1.62 +0.16", "O12 0.632 -2.498 -2.362 -1.62 +0.08", "O13 0.640 2.567 2.416 -1.62 +0.06", "O14 1.698 3.096 -0.653 -1.62 -0.01", "O15 1.700 -3.126 0.663 -1.62 -0.02", "O16 -3.710 0.605 -1.147 -1.61 -0.01"]}, "primitive_cell_Å": ["4.9192 0.0000 0.0000", "-2.4596 4.2602 0.0000", "0.0000 0.0000 5.4160"], "supercell_matrix": [[-2, 1, 0], [-2, -3, 0], [2, 1, 2]], "nearest_image_Å": 13}, "run_times": ["r²SCAN relaxation in VASP, with core levels, a triplet's single point and Bader charges (144 atoms): 820 s on 16 vCPUs (AMD EPYC).", "r²SCAN relaxation of the perfect cell in VASP, with core levels and Bader charges (144 atoms): 271 s on 16 vCPUs (Intel Xeon).", "r²SCAN single point in VASP, and its Bader charges in critic2, 2 runs (144 atoms): 191 to 223 s each on 16 vCPUs (AMD EPYC).", "r²SCAN single points without a core hole and with each, in VASP, from a semilocal warm-up, 3 runs (144 atoms): 248 to 824 s each on 16 vCPUs (AMD EPYC, Intel Xeon).", "HSE06 single point without a core hole, in VASP, from a semilocal warm-up, 2 runs (144 atoms): 608 to 682 s each on 16 vCPUs (AMD EPYC, Intel Xeon).", "HSE06 single point with a core hole, in VASP, from a semilocal warm-up, 5 runs (144 atoms): 622 to 1,044 s each on 16 vCPUs (AMD EPYC, Intel Xeon).", "PBEsol single points without a core hole and with each, in VASP, from a semilocal warm-up, 3 runs (144 atoms): 152 to 364 s each on 16 vCPUs (AMD EPYC).", "PBEsol single point without a core hole, in VASP, from a semilocal warm-up (144 atoms): 74 s on 16 vCPUs (Intel Xeon)."]}